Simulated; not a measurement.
{"formula": "Ba2PbB6O12", "space_group": "R-3c", "property": "refractive index and optical absorption", "method": {"name": "r²SCAN with spin–orbit coupling, by independent particles, with the shift that would give HSE06's gap without the coupling, and without excitons, local fields or phonons", "program": "dft", "known_error": "In our tests it missed 15 measured gaps of compounds of Tl, Pb or Bi by 0.4 eV on average, mostly too low, and eight refractive indices were 4% too high."}, "notes": ["Each transition is smeared by 0.1 eV, which limits how well an onset is placed.", "The remaining notes are on the crystal's structure and ground state.", "The gap in r²SCAN is typically 20 to 30% too narrow, by our tests.", "With spin–orbit coupling a gap in r²SCAN is usually too narrow, so it needn't be nearer the real one than the gap without."], "structure": {"cell": {"a": 7.225, "c": 37.337}, "sites": [["Ba", "12c", 0, 0, 0.1484], ["Pb", "6a", 0, 0, 0.25], ["B", "36f", 0.0389, 0.2134, 0.4599], ["O", "36f", 0.0067, 0.2638, 0.7961], ["O", "36f", 0.0372, 0.2069, 0.5413]], "relaxed_in": "r²SCAN", "starting_structure": "a calculated one from the Materials Project"}, "values": {"refractive_index_at_long_wavelengths": 1.72, "electronic_permittivity": 2.97, "refractive_index_at_589_nm": 1.75, "refractive_index_at_589_nm_by_polarisation": {"across c": 1.77, "along c": 1.7}, "birefringence_at_long_wavelengths": 0.074, "birefringence_at_589_nm": 0.078, "abbe_number": 41, "onset_of_direct_absorption_at_1_per_μm_eV": 5.18, "onset_above_band_gap_eV": 0.16, "onset_of_direct_absorption_at_10_per_μm_eV": 5.18, "direct_absorption_at_589_nm_per_μm": 0, "efficiency_of_an_ideal_solar_cell_0.5_μm_thick_by_direct_absorption_percent": 0.0}, "ground_state": {"method": "r²SCAN", "program": "dft", "energy_above_hull_meV_per_atom": 9, "magnetic_order": "none"}, "notes_on_the_results": {"notes": ["Every transition is moved up by 0.82 eV, which without the coupling would make the least direct gap 5.59 eV, as in HSE06. The coupling narrows r²SCAN's least direct gap by 0.41 eV, to 4.35 eV, which the shift makes 5.18 eV. It narrows r²SCAN's band gap by 0.41 eV, and the same change turns the 5.42 eV in HSE06 into 5.02 eV.", "All polarisations reach 1 per μm together, at 5.18 eV.", "Up to 12 eV, the mean ε₂, smoothed, has 6 peaks, of which the lowest in energy and the most prominent are 2.1 at 5.3 eV, 2.0 at 7.7 eV, 3.3 at 9.3 eV and 3.2 at 11.0 eV.", "Without the coupling, by the same functional and shift, absorption would reach 1 per μm at 5.59 eV, which is 0.17 eV above its band gap of 5.42 eV; the spread between polarisations would be 0.80 eV; the index at 589 nm would be 1.74; the Abbe number would be 46.2; a film's efficiency would be 0.0%."]}, "run_times": {"this_property": ["r²SCAN single point (42 atoms, 25 k-points): 16 s on 4 vCPUs (AMD EPYC).", "HSE06 single point with band energies (42 atoms, 16 k-points, bands at 2 k-points): 45 s on 16 vCPUs (AMD EPYC).", "r²SCAN+SOC single point with band energies (42 atoms, 25 k-points, with a search for the band edges over many further k-points): 38 s on 16 vCPUs (AMD EPYC).", "r²SCAN+SOC single point with independent-particle optics (42 atoms, 32 k-points, 864-point k-mesh for the optics, 284 empty bands): 69 min on 32 vCPUs (AMD EPYC).", "r²SCAN single point with independent-particle optics (42 atoms, 32 k-points, 864-point k-mesh for the optics, 142 empty bands): 4.0 min on 16 vCPUs (AMD EPYC).", "r²SCAN single point with independent-particle optics (42 atoms, 32 k-points, 142 empty bands): 29 min on 4 vCPUs (AMD EPYC).", "Together these used 40 vCPU-hours."]}}